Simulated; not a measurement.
{"formula": "Ca6AlN5", "space_group": "P6_3/mcm", "property": "large polarons", "method": {"name": "r²SCAN, by Fröhlich's model and Feynman's solution of it, from the band masses, the Born charges and the vibrations at Γ", "program": "dft", "known_error": "In our tests on six simple semiconductors and halides, the electrons' coupling lay within 20% of the value that follows from measurements in five (listed by Devreese, arXiv:cond-mat/0004497) and was half of it in CuCl (whose measured phonon we took from memory), and holes, edges of d or f bands and compounds of Pb, Bi or Po weren't tested."}, "notes": ["Masses are in electron masses, at the polar phonons' energy from each band edge, and α is the Fröhlich coupling. The model leaves out short-range forces, which can trap a carrier whatever its α."], "caution": "Some of these results are doubtful; see the notes after them.", "values": {"electron_frohlich_coupling": 1.25, "electron_polaron_binding_meV": 71, "electron_polaron_mass_m_e": 0.5, "hole_frohlich_coupling": 2.91, "hole_polaron_binding_meV": 170, "hole_polaron_mass_m_e": 4.4, "mean_longitudinal_polar_phonon_meV": 56}, "structure": {"cell": {"a": 6.282, "c": 12.116}, "sites": [["Ca", "12k", 0.4132, 0, 0.1232], ["Al", "2a", 0, 0, 0.25], ["N", "4d", "1/3", "2/3", 0], ["N", "6g", 0.7118, 0, 0.25]], "relaxed_in": "r²SCAN", "starting_structure": "a guess, made by putting other elements into another crystal's structure, and relaxing or resizing it with learned potentials"}, "ground_state": {"method": "r²SCAN", "program": "dft", "energy_above_hull_meV_per_atom": 8, "magnetic_order": "none"}, "notes_on_the_results": {"notes": ["ε∞ is 5.01 and ε₀ is 13.6, and 1/ε∞ − 1/ε₀, as a mean over directions, is 0.126. The longitudinal polar modes that screen most lie between 35 and 101 meV.", "Electrons, at Γ: the conductivity mass is 0.40, and α uses ⟨√m⟩² = 0.39. Summed over the polar modes, α is 1.25, and with a mean phonon of 56 meV the length √(ħ/2mω) is 13.2 Å. The polaron is bound by 71.0 meV, and its mass is 0.50.", "Holes, at K: the conductivity mass is 2.3, and α uses ⟨√m⟩² = 2.1. Summed over the polar modes, α is 2.91, and with a mean phonon of 56 meV the length √(ħ/2mω) is 5.7 Å. The polaron is bound by 170 meV, and its mass is 4.4. By direction and band, the masses run from about 1.5 to 5.4 or more, so one mass stands for them only roughly. So heavy a carrier, with so short a length, may really be a small polaron, which this model doesn't describe.", "Each band within 0.12 eV of an edge is calculated out to 0.4 Å⁻¹ from it, and interpolated smoothly between the calculated directions. The conductivity mass is from the carriers' mean squared speed in those bands, by Boltzmann's weights. Their kT is set to two fifths of the phonons' energy, so that a parabolic band's current would be carried at that energy.", "For the coupling and the range of masses, a band is taken as a parabola in each direction, which understates α and the polaron's mass where it flattens further out. Where it doesn't reach the phonons' energy, the parabola is fitted where it comes nearest to that, and is rough. In the coupling, a split-off band counts by its Boltzmann factor at 300 K, or is left out if it's over 0.04 eV away and flat in some direction. A polaron's mass is the conductivity mass times the factor that Feynman's whole solution gives for the ellipsoid that best fits its band.", "With so narrow a calculated gap, ε∞ and a light band's mass can be far off, and the polarons' values with them.", "The remaining notes are on the crystal's structure and ground state.", "At its size, the gap in r²SCAN is typically 20 to 40% too narrow, by our tests, and can be under half the real one."]}, "run_times": {"this_property": ["r²SCAN DFPT Γ-point phonons, permittivity and Born charges with their ground state (24 atoms, 75 k-points, further k-points of its own for the field's response): 67 s on 16 vCPUs (AMD EPYC).", "r²SCAN single point with band energies, 2 runs (24 atoms, 75 k-points): 10 s (bands at 42 k-points) and 11 s (bands at 56 k-points) on 16 vCPUs (AMD EPYC).", "r²SCAN single point with band energies (24 atoms, 75 k-points, bands at 1 k-point): 13 s on 4 vCPUs (AMD EPYC).", "Together these used 24 vCPU-minutes."]}}